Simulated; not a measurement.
{"formula": "W", "space_group": "Im-3m", "property": "optical response and colour of a metal", "method": {"name": "r²SCAN", "program": "dft", "known_error": "In our tests on 21 metals, its reflectance near 633 nm missed the measured one by 4 percentage points in the median, but by 19 to 28 in copper, TiN and AuAl₂, and in an earlier test by 38 in VN."}, "notes": ["The spectrum is that of independent particles, without local fields or spin–orbit coupling. The free electrons' damping isn't calculated, but taken as 0.1 eV. The transitions between bands are smeared by 0.1 eV, and their lifetimes, which would smooth peaks and dips, are left out.", "A reflectance is a flat surface's at normal incidence, and the colour is that of its mirror reflection in daylight. They and ε are means over polarisations. The film is free-standing and has that mean ε, and the sunlight is AM1.5G. The sphere is far smaller than the wavelength, and a value for a range is a mean over photon energy.", "The lowest plasmon is taken as the first energy at which ε₁ rises through zero with an ε₂ under 2, or under 5 if that zero is sharp. The strongest peak of energy loss can lie far higher. Over 8 eV ε₁ often grazes zero, so the plasmon can be many eV wide, and another zero could have counted. Its energy hasn't been tested against measurement."], "structure": {"cell": {"a": 3.169}, "sites": [["W", "2a", 0, 0, 0]], "relaxed_in": "r²SCAN", "starting_structure": "a measured one from the Crystallography Open Database"}, "values": {"unscreened_plasma_energy_of_free_electrons_eV": 7.52, "lowest_plasmon_eV": 16.21, "interband_onset_eV": null, "reflectance_percent": {"450 nm": 52, "550 nm": 56, "633 nm": 54, "650 nm": 54}, "permittivity_at_633_nm": {"ε1": 6.1, "ε2": 25}, "interband_ε2": {"0.5 eV": 16, "0.75 eV": 27, "1 eV": 20, "1.25 eV": 16, "1.5 eV": 18, "2 eV": 25, "3 eV": 19, "5 eV": 19}, "colour_CIELAB": {"L*": 79, "a*": -2, "b*": 3, "C*": 3}, "sunlight_absorbed_by_an_opaque_piece_percent": 39, "daylight_through_a_10_nm_film_percent": 17, "absorption_of_a_small_sphere_in_water_um2_per_um3": {"400 to 700 nm": 11, "700 to 1350 nm": 5.6}, "mean_interband_ε2_from_800_to_2500_nm": 20}, "measured": ["Measured: plasma energy 6.4 eV.", "Measured: plasma energy 6.2 eV (295 K, Drude fit).", "Measured: plasma energy 6.41 eV (Drude fit by eye to infrared optical constants)."], "ground_state": {"method": "r²SCAN", "program": "dft", "energy_above_hull_meV_per_atom": 0, "magnetic_order": "none"}, "notes_on_the_results": {"notes": ["The mean ε₁ first rises through zero at 1.46 eV, but with an ε₂ of 20 that is too damped to count as a plasmon. The lowest zero that is sharp, or has little loss, is the plasmon at 16.21 eV.", "Up to 8 eV, the mean ε₂ of the transitions between bands has local peaks of 27 at 0.7 eV, 26 at 2.2 eV and 29 at 5.6 eV. It is already over 1 at 0.3 eV, the lowest energy that is looked at, so no onset is given. A clear window, in which it stays under 1 just above the plasmon, is looked for only where the plasmon lies under 5 eV.", "Between 0.5 and 5 eV, a small sphere of it in water absorbs with its most prominent peak at 4.48 eV, where its cross-section for each volume is 25 μm² per μm³ and ε is 3.4 + 16i. The sphere's plasmon needs ε₁ near −3.5 and a small ε₂."]}, "run_times": {"this_property": ["r²SCAN single point with independent-particle optics (1 atom, 16×16×16 k-mesh, 11 empty bands): 23 s on 4 vCPUs (Intel Xeon 6975P-C)."]}}